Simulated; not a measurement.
{"formula": "Zr2SeS3", "space_group": "C2/m", "property": "point defect", "of": {"defect": "interstitial H"}, "method": {"name": "DD-RSH-CAM supercell at one k-point, with the atoms held where r²SCAN+rVV10 left them after a search in PBEsol, and corrected for its size", "program": "VASP 6.6.1, with our DFT code for the band gap and the permittivities, and pydefect 0.10.1 for the correction", "known_error": "Hydrogen's levels were 0.13 eV from measured ones on average in eight semiconductors."}, "notes": ["Charges from +1 to −1 were calculated, in a supercell of 48 atoms whose images lie 9.8 Å apart. There, at one mean-value k-point, away from Γ, VASP relaxed twelve defect structures with PBEsol, and then, with r²SCAN+rVV10, the best at each charge that the defect held. A relaxation stops, often at its first step in the second functional, once it is predicted to gain under 4 meV more in the first or 8 meV in the second, and that gain is counted. One that runs out of steps may have up to 50 meV left. The size correction (after Kumagai and Oba) uses a static permittivity of 5 to 46 by axis.", "Only its likeliest places were calculated, so a lower one may have been missed. Only the nearest neighbours are listed, so longer bonds may be left out.", "A shallow level's depth isn't the hybrid's own, since the model takes its mass and permittivity from the study in r²SCAN."], "caution": "The crystal's structure or ground state is in some doubt; see the notes after the results.", "values": {"host_band_gap_eV": 1.5, "stable_charges": [1, 0], "transition_levels": [{"charges": "+1/0", "above_valence_band_eV": 1.49, "below_conduction_band_eV": 0.01, "kind": "shallow donor"}]}, "structure": {"cell": {"a": 16.075, "b": 3.707, "c": 12.832, "beta": 130.54}, "sites": [["Zr", "4i", 0.2457, 0, 0.1206], ["Zr", "4i", 0.2528, 0, 0.626], ["Se", "4i", 0.1209, 0, 0.6865], ["S", "4i", 0.1314, 0, 0.1949], ["S", "4i", 0.3677, 0, 0.0549], ["S", "4i", 0.3662, 0, 0.5518]], "relaxed_in": "r²SCAN+rVV10", "starting_structure": "a calculated one from the Alexandria database"}, "ground_state": {"method": "r²SCAN+rVV10", "program": "our DFT code", "energy_above_hull_meV_per_atom": 10, "magnetic_order": "none"}, "notes_on_the_results": {"notes": ["VASP then ran DD-RSH-CAM on two of the defect's structures and on the perfect cell, with the atoms held. Those are the states that were stable in r²SCAN or might become so, and the hybrid hasn't tested any other charge. The valence-band top is the perfect cell's highest level, moved by r²SCAN's step from its k-point to the true top, and the gap of 1.5 eV is DD-RSH-CAM's by our DFT code. DD-RSH-CAM's share of exact exchange falls from 100% at short range to 12% at long range, which is the inverse of the crystal's electronic permittivity, and is half way between at 0.4 Å. Where a band edge is made of d levels whose shell isn't full, DD-RSH-CAM's gap can be far too wide: by 1 to 3 eV in the monoxides from MnO to NiO (Liu et al., 2020, J. Phys.: Condens. Matter 32, 015502). In our tests it is 0.7 eV too wide in TiO₂, whose shell is empty, and in LiCoO₂, whose cobalt has no moment, it is 6.5 eV where HSE06 gives 4.2.", "As the Fermi level rises through the gap, the defect's charge goes from +1 to 0. (+1/0) is shallow: no deeper state of its electron was found, and a hydrogen-like model with a calculated band mass of 0.51 free-electron masses binds it by roughly 0.014 eV. No negative state was found to be stable in the gap (though the crossing (+1/−1) lies only 0.01 eV inside the conduction band).", "Counting from the valence-band top, the study from r²SCAN+rVV10's energies, in HSE06's gap of 1.3 eV, has (+1/−1) at 1.26 eV. That puts (+1/−1) 0.08 eV below HSE06's conduction-band bottom.", "At a charge of +1, it has 1 S at 1.36 Å.", "The remaining notes are on the crystal's structure and ground state.", "At its size, the gap in r²SCAN+rVV10 is typically 20 to 40% too narrow, by our tests, and can be under half the real one."]}, "run_times": {"this_property": ["Our DFT code, r²SCAN DFPT permittivity and Born charges with their ground state (12 atoms, 80 k-points, 320-point k-mesh for the density and further k-points of its own for the field's response): 96 s on 16 vCPUs (AMD EPYC).", "Our DFT code, RPA@r²SCAN dielectric matrix at one q-point with its ground state (12 atoms, 3 k-points, 1,212 empty bands, 150 eV screening cutoff): 21 s on 16 vCPUs (AMD EPYC).", "Our DFT code, DD-RSH-CAM single point (12 atoms, 60 k-points): 1.8 min on 16 vCPUs (AMD EPYC).", "Our DFT code, DD-RSH-CAM's screened stand-in single point with band energies (12 atoms, 60 k-points, bands at 4 k-points): 3.5 min on 16 vCPUs (AMD EPYC).", "Our DFT code, r²SCAN single point, 2 runs (12 atoms): 14 s (36 k-points) and 24 s (135 k-points) on 4 vCPUs (AMD EPYC).", "Our DFT code, r²SCAN single point with band energies, 2 runs (12 atoms, 80 k-points): 9 s (bands at 69 k-points) and 15 s (bands at 157 k-points) on 16 vCPUs (AMD EPYC).", "Our DFT code, HSE06 single point with band energies (12 atoms, 60 k-points, bands at 4 k-points): 2.8 min on 16 vCPUs (AMD EPYC).", "Our DFT code, r²SCAN single point with band energies (12 atoms, 81 k-points, bands at 4 k-points): 12 s on 4 vCPUs (AMD EPYC).", "Our DFT code, r²SCAN DFPT Γ-point phonons, permittivity and Born charges with their ground state (12 atoms, 80 k-points, 320-point k-mesh for the density and further k-points of its own for the field's response): 2.5 min on 16 vCPUs (AMD EPYC).", "pydefect, finite-size charge corrections, 14 runs: 2 to 4 s each on 4 vCPUs (AMD EPYC), summing to 38 s.", "Its runs, timed or not, include those on the perfect crystal, and the semilocal search for the defect's structures."]}}